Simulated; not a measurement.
{"formula": "TaV2N", "space_group": "C2/m", "property": "plasma frequency and Fermi velocity", "method": {"name": "r²SCAN", "program": "The DFT code and BoltzTraP2 26.3.1", "known_error": "In our tests on 28 metals, its plasma frequencies missed the measured ones by 13% in the median and were mostly too high, most of all in the magnets Fe and FeSn, at 1.7 and 2.6 times the measured."}, "notes": ["BoltzTraP2 interpolated the bands from 1077 irreducible k-points. The sums over the Fermi surface are at 300 K, without spin–orbit coupling. The plasma frequency is Drude's, unscreened. All electrons are taken to have one mean free path λ, which isn't calculated. Correlations that make electrons heavier are left out."], "structure": {"cell": {"a": 7.96, "b": 4.395, "c": 2.837, "beta": 96.35}, "sites": [["Ta", "2a", 0, 0, 0], ["V", "4i", 0.326, 0, 0.4325], ["N", "2b", 0, 0.5, 0]], "relaxed_in": "r²SCAN", "starting_structure": "a calculated one from the Alexandria database"}, "values": {"plasma_frequency_eV": 4.05, "rms_fermi_velocity_1e5_m_per_s": 3.89, "resistivity_times_mean_free_path_1e-16_ohm_m2": 13.1, "lowest_plasma_frequency_eV": 3.77, "highest_plasma_frequency_eV": 4.28, "resistivity_times_mean_free_path_along_best_axis_1e-16_ohm_m2": 11.7, "resistivity_times_mean_free_path_along_worst_axis_1e-16_ohm_m2": 16.6}, "ground_state": {"method": "r²SCAN", "program": "dft", "energy_above_hull_meV_per_atom": 13, "magnetic_order": "none"}, "notes_on_the_results": {"notes": ["The plasma frequency is 4.28 eV at 9° from [10−1], 4.09 along b and 3.77 at 28° from the normal to the ab plane, with a root mean square of 4.05. On their own k-mesh, these sums have 0.51 states per eV and atom at the Fermi level.", "The resistivity times λ is 11.7 × 10⁻¹⁶ Ω m² along b, 12.1 at 15° from [10−1] and 16.6 at 34° from the normal to the ab plane, with a harmonic mean of 13.1."]}, "run_times": {"this_property": ["r²SCAN single point with band energies, 2 runs (4 atoms, 880 k-points): 13 s (bands at 424 k-points) and 14 s (bands at 320 k-points) on 4 vCPUs (AMD EPYC).", "r²SCAN single point with band energies (4 atoms, 880 k-points, bands at 1,077 k-points): 8 s on 16 vCPUs (AMD EPYC).", "BoltzTraP2, band interpolation and Boltzmann transport, 2 runs (4 atoms, 4 bands): 5 s (424 irreducible k-points) and 7 s (1,077 irreducible k-points) on 4 vCPUs (AMD EPYC).", "Together these used 4.7 vCPU-minutes."]}}